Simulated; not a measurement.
{"formula": "K2TiF6", "space_group": "P6_3mc", "property": "Seebeck coefficient against doping and temperature", "of": {"carriers": "holes"}, "method": {"name": "Boltzmann equation at a constant relaxation time, on r²SCAN's bands with spin–orbit coupling", "program": "The DFT code and BoltzTraP2 26.3.1", "known_error": "In our only tests with gaps over 1 eV in r²SCAN, on three oxides and TiCoSb, whose gaps reach 2.2 eV, it fell short of all 14 measured coefficients, typically by a third. Our checks add no k-points between the lines that a note describes, so a value can occasionally be off by several times what they show, above all where many bands cross near an edge, as in a supercell."}, "notes": ["Each mass is that of one parabolic band with as many holes and the same conductivity or Seebeck coefficient.", "The values without an axis are for grains of all orientations side by side.", "While one sign of carrier conducts, the coefficient depends on how the relaxation time changes with energy, and not on its length. The second set of values has scattering in proportion to the density of states, which in doped crystals missed measurements by more, nearly always falling short, and sometimes had the wrong sign.", "Doping only moves the Fermi level in the static crystal's bands, which is crude at 10²¹ per cm³. Phonon drag and polarons are left out, and whether the crystal can be so doped or so heated isn't calculated.", "The remaining notes are on the crystal's structure and ground state.", "The gap of a halide in r²SCAN is typically 25 to 35% too narrow, by our tests."], "caution": "Some of these results are doubtful; see the notes after them.", "values": {"net_doping_per_cm3": [1e+18, 1e+19, 1e+20, 1e+21], "seebeck_coefficient_microvolt_per_K": {"300 K": [836, 637, 439, 243], "600 K": [899, 701, 502, 304], "900 K": [930, 732, 533, 335]}, "seebeck_coefficient_with_scattering_by_density_of_states_microvolt_per_K": {"300 K": [783, 584, 387, 197], "600 K": [884, 686, 488, 293], "900 K": [930, 732, 533, 336]}, "seebeck_coefficient_by_axis_microvolt_per_K": {"a": {"300 K": [842, 643, 445, 249], "600 K": [905, 706, 508, 310], "900 K": [934, 735, 537, 338]}, "c": {"300 K": [null, null, null, null], "600 K": [null, null, null, null], "900 K": [null, null, null, null]}}, "conductivity_over_relaxation_time_1e18_per_ohm_m_s": {"300 K": [0.002, 0.02, 0.2, 1.9], "600 K": [0.0013, 0.013, 0.13, 1.3], "900 K": [0.001, 0.01, 0.1, 1.0]}, "conductivity_over_relaxation_time_by_axis_1e18_per_ohm_m_s": {"a": {"300 K": [0.002, 0.019, 0.19, 1.9], "600 K": [0.0014, 0.014, 0.13, 1.3], "900 K": [0.0011, 0.011, 0.11, 1.1]}, "c": {"300 K": [null, null, null, null], "600 K": [null, null, null, null], "900 K": [null, null, null, null]}}, "fermi_level_below_the_valence_band_top_eV": {"300 K": [-0.19, -0.13, -0.07, -0.01], "600 K": [-0.45, -0.33, -0.21, -0.09], "900 K": [-0.71, -0.53, -0.35, -0.17]}, "conductivity_mass_in_electron_masses": {"300 K": [14, 14, 14, 15], "600 K": [22, 22, 22, 22], "900 K": [27, 27, 27, 28]}, "seebeck_mass_in_electron_masses": {"300 K": [14, 14, 14, 14], "600 K": [12, 12, 12, 11], "900 K": [9.8, 9.8, 9.8, 9.7]}, "highest_power_factor_over_relaxation_time_1e10_W_per_m_K2_s": {"300 K": 11, "600 K": 12, "900 K": 11}, "doping_at_that_power_factor_per_cm3": {"300 K": 1e+21, "600 K": 1e+21, "900 K": 1e+21}, "seebeck_coefficient_at_that_power_factor_microvolt_per_K": {"300 K": 243, "600 K": 304, "900 K": 335}, "gap_of_these_bands_eV": 5.52}, "structure": {"cell": {"a": 5.784, "c": 9.248}, "sites": [["K", "2a", 0, 0, 0], ["K", "2b", "1/3", "2/3", 0.2263], ["Ti", "2b", "1/3", "2/3", 0.8389], ["F", "6c", 0.1758, 0.8242, 0.731], ["F", "6c", 0.4837, 0.5163, 0.9595]], "relaxed_in": "r²SCAN", "starting_structure": "a calculated one from the Materials Cloud three-dimensional crystals database, as copied in the data set Massive Atomic Diversity"}, "ground_state": {"method": "r²SCAN", "program": "dft", "energy_above_hull_meV_per_atom": 11, "magnetic_order": "none"}, "notes_on_the_results": {"notes": ["The holes are so heavy that they may hop rather than move in bands, which the calculation assumes.", "The bands have a gap of 5.52 eV, against a gap of 5.54 eV without spin–orbit coupling.", "Within 0.3 eV of their top, the valence bands have maxima at Γ (one valley, shared by 2 bands), at Γ (one valley, 0.03 eV lower), at A (one valley, 0.08 eV lower), at A (one valley, shared by 2 bands, 0.11 eV lower) and further off at other points. Valleys with a barrier of under 15 meV between them count as one. Where two bands cross, the interpolation can make the crossing look like a valley.", "The sums count the calculated bands' states within 1.2 eV of the band edges, with BoltzTraP2's limit on the Fermi function's argument (fd._FD_XMAX) set to 60. For the second set, our script finds the mean squared velocity at each energy in bins of 0.005 meV, on up to eight randomly shifted k-meshes.", "BoltzTraP2 interpolated the bands from 72 k-points that symmetry leaves distinct, and misses further points near the edges by about 1 meV. The crystal's lattice planes lie up to 9.2 Å apart, so each k-point near a band edge was put on a line of 16 across the zone, at right angles to those planes. As a check, the sums were repeated with lines of half as many, and with a Fourier series that is smoother from one line to the next, each time with other random shifts. That changes the given tables of Seebeck coefficients and conductivities by 4% or less, with a coefficient's size taken as at least 86 μV/K and at most 500. Any that it changes by over 5%, or doesn't give, is null, as is an axis's coefficient wherever its conductivity is. So is any mass or power factor that rests on one, or itself changes by over 10%, or whose best doping isn't settled.", "The highest power factor is sought among the dopings of 10¹⁷ to 10²¹ per cm³ that give the coefficient the carriers' own sign, and leave the Fermi level within 0.5 eV of the gap. At 300, 600 and 900 K it is still rising at one of those limits.", "The remaining notes are on the crystal's structure and ground state.", "The crystal lies 11 meV per atom above another structure of this formula, a measured one (COD 2310962) in space group P-3m1."]}, "run_times": {"this_property": ["r²SCAN+SOC single point with band energies, 2 runs (18 atoms, 48 k-points, bands at 24 k-points): 16 to 25 s each on 16 vCPUs.", "r²SCAN+SOC single point with band energies (18 atoms, 48 k-points, bands at 54 k-points): 3.2 min on 4 vCPUs (Intel Xeon).", "BoltzTraP2, band interpolation and Boltzmann transport, 3 runs (18 atoms, 48 bands): from 56 s to 68 s (both of those: 72 irreducible k-points) on 4 vCPUs (AMD EPYC), summing to 3.0 min.", "BoltzTraP2, band interpolation and search for valleys (18 atoms, 48 bands, 24 irreducible k-points): 4 s on 4 vCPUs (AMD EPYC).", "Together these used 36 vCPU-minutes."]}}